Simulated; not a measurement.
{"formula": "CuGaSeS", "space_group": "I2_12_12_1", "property": "electronic permittivity and Born charges", "method": {"name": "HSE06 perturbation theory, with the ions held, on the structure from r²SCAN", "program": "dft", "known_error": "In our tests of HSE06 on 19 crystals without moments, the electronic permittivity was typically 2% from the measured one, and at worst 35% too low."}, "notes": ["Those differ slightly, which adds to the error of any difference between the runs, and can by itself fail a check.", "The indices and the reflectance, at normal incidence, hold well below the gap and above the vibrations, and the polarisability is by Clausius and Mossotti's relation. A single permittivity is a mean over directions, and the single index and the reflectance follow from the mean electronic permittivity. The principal indices are listed lowest first, and the birefringence is their spread.", "Tensors have x along a and y in the plane of a and b, and a Born tensor is that of the atom at its site's listed position, with a row for each direction of the field.", "The structure's stability wasn't tested in HSE06.", "The remaining notes are on the crystal's structure and ground state.", "r²SCAN puts Cu's and Ag's filled d levels too high, so such a compound's gap is typically 0.6 to 1.1 eV too narrow, and can close."], "caution": "Some of these results are doubtful; see the notes after them.", "structure": {"cell": {"a": 5.437, "b": 5.477, "c": 10.821}, "sites": [["Cu", "4c", 0, 0.25, 0.1101], ["Ga", "4c", 0, 0.25, 0.6216], ["Se", "4a", 0.7593, 0, 0.25], ["S", "4b", 0.25, 0.9949, 0]], "relaxed_in": "r²SCAN", "starting_structure": "a calculated one from the Materials Project"}, "values": {"electronic_permittivity": 7.08, "refractive_index": 2.66, "principal_refractive_indices": [2.659, 2.66, 2.664], "birefringence": 0.005, "reflectance_below_the_gap": 0.206, "electronic_polarisability_Å3_per_formula_unit": 12.9, "electronic_permittivity_tensor": [[7.08, 0, 0], [0, 7.07, 0], [0, 0, 7.09]], "born_charges_e": [{"site": "Cu", "mean": 0.8, "tensor": [[0.84, 0.03, 0], [0.17, 0.77, 0], [0, 0, 0.8]]}, {"site": "Ga", "mean": 2.73, "tensor": [[2.65, -0.24, 0], [0.26, 2.65, 0], [0, 0, 2.9]]}, {"site": "Se", "mean": -1.65, "tensor": [[-1.43, 0, 0], [0, -1.76, -0.63], [0, -0.54, -1.76]]}, {"site": "S", "mean": -1.88, "tensor": [[-2.06, 0, -0.71], [0, -1.65, 0], [-0.69, 0, -1.94]]}]}, "ground_state": {"method": "r²SCAN", "program": "dft", "energy_above_hull_meV_per_atom": 8, "magnetic_order": "none"}, "notes_on_the_results": {"notes": ["The field's k-mesh was a little too coarse. So HSE06's response is corrected by two thirds of the change that r²SCAN shows from that mesh to a converged one, since HSE06's electronic permittivity changed by about that share in our tests. Uncorrected, the mean electronic permittivity is 7.01.", "Where the gap without exact exchange is narrow or closed, as it is here, HSE06's electronic permittivity can be far off."]}, "run_times": {"this_property": ["HSE06 single point (8 atoms, 48 k-points): 18 s on 16 vCPUs (AMD EPYC).", "HSE06 DFPT permittivity and Born charges with their ground state (8 atoms, 48 k-points): 10 min on 16 vCPUs (AMD EPYC).", "HSE06 DFPT permittivity and Born charges with their ground state (8 atoms, 245 k-points): 51 min on 32 vCPUs (AMD EPYC).", "r²SCAN DFPT permittivity and Born charges with their ground state (8 atoms, 48 k-points): 2.6 min on 4 vCPUs (AMD EPYC).", "r²SCAN DFPT permittivity and Born charges with their ground state (8 atoms, 245 k-points): 4.2 min on 16 vCPUs (AMD EPYC).", "r²SCAN DFPT permittivity and Born charges with their ground state (8 atoms, 128 k-points, 10×10×10 k-mesh for the density and further k-points of its own for the field's response): 82 s on 16 vCPUs (AMD EPYC).", "Together these used 31 vCPU-hours."]}}